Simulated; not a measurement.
{"formula": "MgNbZnIn", "space_group": "Pmmm", "property": "electric field gradients and quadrupole couplings", "method": {"name": "r²SCAN", "program": "dft", "known_error": "In our tests on 74 crystals, 83 quadrupole couplings of various elements lay typically 10% from the measured ones, and within 25% four times in five, though small ones can be far off."}, "notes": ["The gradients are for atoms at rest. Vzz is the tensor's principal value of largest size. A coupling is the size of eQVzz/h, for the isotope's tabulated quadrupole moment Q (Stone, IAEA, INDC(NDS)-0833, 2021).", "Spin–orbit coupling is left out, which can move the gradients at and beside In. In our tests it moved some heavy elements' by next to nothing, and Bi's in Bi₂Se₃ by over half."], "caution": "Some of these results are doubtful; see the notes after them.", "values": {"sites": {"Mg": {"Vzz_1e21_V_per_m2": 2.05, "asymmetry": 0.19, "isotope": "25Mg", "quadrupole_coupling_size_MHz": 9.89, "highest_NQR_line_MHz": 2.95}, "Nb": {"Vzz_1e21_V_per_m2": -2.27, "asymmetry": 0.84, "isotope": "93Nb", "quadrupole_coupling_size_MHz": 17.6, "highest_NQR_line_MHz": 2.75}, "Zn": {"Vzz_1e21_V_per_m2": 6.2, "asymmetry": 0.6, "isotope": "67Zn", "quadrupole_coupling_size_MHz": 18.3, "highest_NQR_line_MHz": 5.17}, "In": {"Vzz_1e21_V_per_m2": 15.2, "asymmetry": 0.41, "Vzz_axis": "along c", "isotope": "115In", "quadrupole_coupling_size_MHz": 284, "highest_NQR_line_MHz": 46.8}}}, "structure": {"cell": {"a": 4.084, "b": 4.179, "c": 4.209}, "sites": [["Mg", "1a", 0, 0, 0], ["Nb", "1g", 0, 0.5, 0.5], ["Zn", "1f", 0.5, 0.5, 0], ["In", "1d", 0.5, 0, 0.5]], "relaxed_in": "r²SCAN", "starting_structure": "a calculated one from the Alexandria database"}, "ground_state": {"method": "r²SCAN", "program": "dft", "energy_above_hull_meV_per_atom": 71, "magnetic_order": "none"}, "notes_on_the_results": {"notes": ["By Löwdin's projections, In's p orbital along the axis of Vzz holds 0.93 electrons, and the two across it 1.00 each on average. These counts move charge from anions to cations, so they compare only between sites with like neighbours, and to about 0.03 electron. In our tests an imbalance of under 0.2 electron followed the gradient poorly.", "At Mg, Nb and Zn, a coarser mesh of k-points may change the gradient by up to a quarter, or by 0.04 × 10²¹ V/m² where it is small.", "Where the asymmetry is near 1, Vzz's sign and axis say little."]}, "run_times": {"this_property": ["r²SCAN single point with electric field gradients, 2 runs (4 atoms): 14 s (5,460 k-points) and 31 s (13,718 k-points) on 16 vCPUs (Intel Xeon).", "r²SCAN single point (4 atoms, 2,904 k-points): 35 s on 4 vCPUs (Intel Xeon).", "Together these used 14 vCPU-minutes."]}}